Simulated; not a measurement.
{"material": "amorphous SiO₂/largely crystalline HfO₂ with an oxide layer of 75% Sm and 25% Al", "family": "dipole layers between amorphous silica and largely crystalline hafnia", "design": {"dopant": "Sm", "codopant": "Al", "share": 25}, "added_cations_1e14_per_cm2": {"Al": 1.81, "Sm": 5.44}, "method": "Learned potentials made this structure. NEP89 quenched the two films, and PET-MAD relaxed them, and then, with every mass set to 25 u, melted the middle of the stack at 5000 K, held it at 3200 K for 4.5 ps, cooled it to 1400 K in 9 ps and then to 100 K, and relaxed it. r²SCAN in our DFT code at 500 eV (PAW, Γ point, dipole correction) then relaxed it for up to 12 steps, towards 0.12 eV/Å. Atoms tagged 0 stayed where the potentials put them, and those tagged 2 moved as one body. The undoped stacks' and crystalline oxides' values were calculated beforehand in our DFT code, with the same PAW files. A threshold shift is the vacuum step of a blank, which is the same stack with a layer of HfO₂, less this stack's. The learned potential is poor for open 4f shells, so it melted Y in place of Sm, and only the DFT relaxation tells the two apart. There Sm is trivalent, with its 4f electrons held in the core, so their levels are left out of the gap.", "check_against_measurements": "This method missed its check: for six elements, differences between mean shifts were 0.32 V off, where 0.25 was allowed and predicting no change gives 0.44. That supports a large change's direction, and not its size. The other quantities are unchecked. Measured with Al alone, in other stacks: +40 mV for each 10¹⁴/cm² (Suarez-Segovia et al., IEEE Electron Device Letters), and +0.12 V for 0.56 nm of its oxide (Zheng et al., IEEE Transactions on Electron Devices, 2022). No measured shift was compared for Sm.", "limits": "There is no silicon channel, gate metal or fixed charge, and the layer was put at the interface by hand. The potentials have no explicit long-range electrostatics. PET-MAD's energies favour large dipoles more than r²SCAN's do, so it probably exaggerates differences between layers. The slab's free faces can set its gap. The melt's height is fixed by an assumed volume for each oxide, which the added thickness mostly repeats.", "note": "This is one small glass. Its step scatters from glass to glass by 0.6 to 1.2 V, depending on the layer, so only the mean of many is a prediction. A state's shares are as our DFT code divides it among the atoms, and another division would give other shares.", "caution": "Some of these results are doubtful; see the notes after them.", "zero_of_the_shifts": "The blank only adds HfO₂ to HfO₂, which should shift nothing, yet its vacuum step lies 0.26 ± 0.05 V from that of the stack with no layer, for an unknown cause. So the zero of these shifts is unsure by about that much, and those from the blank were mostly more negative than the measured ones.", "threshold_shift_of_all_cells_V": {"mean": -0.41, "standard_error": 0.08, "cells": 128, "mean_from_the_stack_with_no_layer": -0.145}, "r2SCAN": {"vacuum_step_hafnia_less_silica_eV": -0.968, "slab_gap_eV": 4.241, "highest_filled_state_shares": {"O": 0.94, "Si": 0.0, "Hf": 0.04, "Sm": 0.01, "Al": 0.0}, "lowest_empty_state_shares": {"O": 0.4, "Si": 0.0, "Hf": 0.6, "Sm": 0.0, "Al": 0.0}, "threshold_shift_V": 0.052, "largest_force_left_eV_per_angstrom": 0.115, "dopants": {"Al": {"effective_coordination_number": 4.41, "oxygen_bond_angstrom": 1.82, "share_of_its_oxygens_on_Si": 0.33, "share_of_its_oxygens_on_Hf": 0.67}, "Sm": {"effective_coordination_number": 5.5, "oxygen_bond_angstrom": 2.32, "share_of_its_oxygens_on_Si": 0.36, "share_of_its_oxygens_on_Hf": 0.64}}, "Si_O_Si_bridges": 43, "oxygens_on_one_Si": 10, "O_O_bonds": 0}, "structure_from_the_learned_potentials": {"cell_angstrom": [10.5, 10.5, 30.0], "elements": "O O O O O O O O O O Si O O Si O Si O Si Si Si O O Si O Si Si O O O O O O O O O Si Si Si Si O O O O Si Si Si Si O O O O O O Si O Si Si Si O Si Si O O O Si O O O O O O O O O Hf O O Hf O O O O Hf Hf O Hf Hf O O O O O O O Hf Hf Hf O O O Hf O O O O Hf O O O O O Hf Hf O O O O Hf O O O Hf Hf O O Hf Hf O O O Hf O Hf O O Hf Hf O Hf O Hf O O O O O O O Sm O Sm O O O O Sm Al Sm O Al O Sm Sm O", "tags": "11111101011001100110110011000111111010000000110010101101010001010100000021221212222211112112111112211221111222121222221121212211222221111121221111111111111111111111", "positions_angstrom": [[0.222, 5.533, 14.818], [4.17, 6.273, 13.804], [9.118, 10.159, 11.047], [1.242, 0.415, 10.343], [9.858, 5.435, 11.615], [0.214, 2.685, 14.431], [4.453, 9.65, 7.126], [2.601, 2.318, 13.802], [8.537, 1.467, 6.677], [8.136, 7.075, 10.784], [4.702, 5.539, 12.471], [7.376, 3.233, 5.364], [0.946, 4.693, 7.366], [3.903, 2.41, 12.74], [6.297, 0.027, 10.894], [6.876, 3.673, 9.287], [5.668, 2.308, 6.889], [6.399, 1.034, 14.079], [1.696, 1.976, 10.596], [7.638, 4.477, 6.405], [7.602, 4.603, 10.364], [6.949, 2.132, 9.749], [7.037, 1.801, 6.149], [3.736, 7.984, 9.185], [1.043, 1.856, 13.332], [10.289, 10.272, 9.905], [4.227, 7.091, 6.778], [0.634, 2.072, 6.957], [2.06, 8.692, 7.259], [5.62, 7.98, 10.873], [4.567, 3.914, 12.658], [4.167, 5.904, 10.963], [7.6, 0.89, 12.942], [0.726, 2.401, 11.847], [1.29, 7.884, 13.21], [10.15, 5.696, 7.39], [0.89, 9.217, 14.057], [1.544, 3.213, 7.695], [5.978, 0.838, 9.536], [6.539, 0.26, 5.772], [0.088, 8.867, 9.091], [5.784, 6.479, 8.754], [7.687, 3.846, 7.903], [4.573, 2.698, 8.015], [6.881, 7.473, 11.706], [4.774, 7.013, 9.918], [0.469, 8.68, 7.509], [9.09, 5.178, 6.264], [6.309, 6.137, 12.556], [5.279, 3.87, 8.93], [4.972, 1.301, 13.229], [10.352, 9.984, 6.734], [3.194, 2.075, 11.291], [7.646, 10.264, 11.79], [9.738, 0.863, 8.864], [6.993, 3.307, 16.108], [5.798, 6.813, 7.147], [8.883, 5.648, 10.388], [4.536, 1.378, 8.971], [9.944, 0.983, 7.264], [3.575, 8.362, 7.596], [7.403, 8.79, 12.488], [6.461, 5.6, 6.318], [1.738, 8.909, 15.444], [6.073, 9.755, 6.989], [6.518, 2.469, 14.818], [9.519, 5.755, 8.883], [6.605, 8.215, 6.837], [3.15, 3.108, 7.354], [6.627, 10.364, 8.404], [1.504, 2.949, 9.283], [10.481, 7.232, 6.992], [4.636, 1.47, 22.819], [0.693, 0.235, 18.909], [1.134, 8.192, 24.208], [1.131, 9.445, 22.625], [3.19, 3.174, 17.636], [6.382, 5.607, 23.108], [4.652, 5.249, 18.773], [1.136, 6.72, 22.82], [6.382, 4.232, 24.578], [8.13, 9.447, 22.625], [9.883, 5.609, 23.108], [4.635, 2.94, 24.21], [4.564, 0.347, 18.987], [1.22, 4.282, 20.429], [0.808, 9.625, 17.122], [9.823, 5.133, 20.907], [8.133, 6.723, 22.818], [9.816, 9.024, 14.344], [1.074, 5.826, 19.037], [1.136, 4.194, 22.628], [3.274, 6.424, 17.08], [6.428, 10.319, 20.897], [9.697, 6.776, 18.954], [1.151, 9.403, 20.48], [4.47, 9.503, 20.479], [2.885, 1.792, 24.636], [2.883, 4.233, 24.586], [1.807, 8.504, 18.545], [7.975, 4.185, 20.471], [9.878, 1.794, 24.635], [2.885, 7.044, 24.636], [7.766, 7.789, 19.524], [9.713, 0.238, 16.682], [6.367, 6.624, 18.709], [8.056, 7.159, 14.567], [6.383, 9.484, 24.584], [8.134, 1.475, 22.81], [4.633, 6.722, 22.817], [2.792, 0.212, 20.947], [9.881, 0.358, 23.109], [4.593, 4.214, 20.548], [6.382, 7.041, 24.635], [9.883, 7.043, 24.634], [4.639, 9.446, 22.623], [4.63, 4.195, 22.627], [2.883, 0.358, 23.108], [9.939, 0.061, 21.098], [8.122, 5.368, 18.782], [1.132, 1.47, 22.825], [2.943, 6.903, 19.124], [4.635, 8.191, 24.208], [8.31, 0.078, 18.862], [2.884, 9.484, 24.577], [8.133, 2.942, 24.204], [9.723, 1.698, 18.233], [6.132, 3.001, 20.286], [8.133, 4.199, 22.622], [6.388, 1.79, 24.633], [8.132, 8.192, 24.209], [9.882, 4.235, 24.579], [6.386, 0.355, 23.107], [2.917, 5.56, 20.888], [8.135, 4.334, 15.489], [1.912, 2.77, 16.058], [8.35, 9.463, 20.494], [7.548, 2.378, 17.285], [1.133, 2.943, 24.212], [6.572, 10.314, 15.095], [2.884, 5.605, 23.113], [9.878, 9.485, 24.58], [8.593, 2.517, 19.692], [2.988, 3.062, 20.5], [4.881, 7.871, 19.325], [0.686, 2.78, 19.299], [6.343, 5.505, 20.931], [0.047, 3.262, 16.817], [9.785, 6.855, 13.302], [1.977, 0.927, 16.77], [2.631, 1.504, 18.995], [10.089, 8.084, 20.405], [6.589, 7.279, 16.881], [9.847, 7.995, 17.386], [5.732, 4.353, 16.459], [6.547, 1.32, 19.016], [3.961, 4.692, 17.06], [8.209, 8.997, 15.87], [2.935, 4.435, 15.533], [9.89, 4.067, 15.346], [2.83, 8.202, 20.756], [2.289, 6.505, 15.05], [6.392, 6.107, 15.069], [1.088, 0.238, 13.456]]}, "structure_after_r2SCAN": {"cell_angstrom": [10.5, 10.5, 30.0], "elements": "O O O O O O O O O O Si O O Si O Si O Si Si Si O O Si O Si Si O O O O O O O O O Si Si Si Si O O O O Si Si Si Si O O O O O O Si O Si Si Si O Si Si O O O Si O O O O O O O O O Hf O O Hf O O O O Hf Hf O Hf Hf O O O O O O O Hf Hf Hf O O O Hf O O O O Hf O O O O O Hf Hf O O O O Hf O O O Hf Hf O O Hf Hf O O O Hf O Hf O O Hf Hf O Hf O Hf O O O O O O O Sm O Sm O O O O Sm Al Sm O Al O Sm Sm O", "tags": "11111101011001100110110011000111111010000000110010101101010001010100000021221212222211112112111112211221111222121222221121212211222221111121221111111111111111111111", "positions_angstrom": [[0.319, 5.711, 14.745], [4.229, 6.459, 13.702], [9.139, 10.184, 11.055], [1.243, 0.446, 10.359], [9.907, 5.379, 11.581], [0.256, 2.881, 14.408], [4.453, 9.65, 7.126], [2.637, 2.539, 13.772], [8.537, 1.467, 6.677], [8.231, 7.092, 10.813], [4.762, 5.63, 12.439], [7.376, 3.233, 5.364], [0.946, 4.693, 7.366], [3.929, 2.533, 12.706], [6.309, 0.051, 10.901], [6.876, 3.673, 9.287], [5.668, 2.308, 6.889], [6.415, 1.189, 14.053], [1.702, 2.008, 10.607], [7.638, 4.477, 6.405], [7.592, 4.624, 10.354], [6.957, 2.13, 9.733], [7.037, 1.801, 6.149], [3.736, 7.984, 9.185], [1.078, 2.049, 13.321], [10.304, 10.285, 9.908], [4.227, 7.091, 6.778], [0.634, 2.072, 6.957], [2.06, 8.692, 7.259], [5.7, 8.03, 10.8], [4.613, 4.017, 12.62], [4.2, 5.96, 10.942], [7.614, 0.965, 12.923], [0.742, 2.52, 11.818], [1.35, 8.134, 13.163], [10.15, 5.696, 7.39], [0.924, 9.447, 14.028], [1.544, 3.213, 7.695], [5.978, 0.838, 9.536], [6.539, 0.26, 5.772], [0.088, 8.867, 9.091], [5.784, 6.479, 8.754], [7.687, 3.846, 7.903], [4.573, 2.698, 8.015], [6.937, 7.525, 11.665], [4.803, 7.052, 9.908], [0.469, 8.68, 7.509], [9.09, 5.178, 6.264], [6.374, 6.195, 12.498], [5.279, 3.87, 8.93], [4.998, 1.439, 13.205], [10.352, 9.984, 6.734], [3.208, 2.133, 11.281], [7.666, 10.317, 11.796], [9.738, 0.863, 8.864], [7.113, 3.514, 16.013], [5.798, 6.813, 7.147], [8.908, 5.623, 10.391], [4.536, 1.378, 8.971], [9.944, 0.983, 7.264], [3.575, 8.362, 7.596], [7.435, 8.833, 12.474], [6.461, 5.6, 6.318], [1.761, 9.181, 15.422], [6.073, 9.755, 6.989], [6.598, 2.636, 14.761], [9.519, 5.755, 8.883], [6.605, 8.215, 6.837], [3.15, 3.108, 7.354], [6.627, 10.364, 8.404], [1.504, 2.949, 9.283], [10.481, 7.232, 6.992], [4.717, 1.905, 22.824], [0.748, 0.588, 18.897], [1.215, 8.626, 24.214], [1.212, 9.88, 22.63], [3.292, 3.492, 17.605], [6.463, 6.041, 23.113], [4.809, 5.543, 18.745], [1.217, 7.154, 22.826], [6.463, 4.666, 24.584], [8.211, 9.882, 22.631], [9.964, 6.043, 23.114], [4.716, 3.374, 24.215], [4.632, 0.593, 18.964], [1.306, 4.668, 20.43], [0.918, 9.966, 17.114], [9.905, 5.542, 20.907], [8.214, 7.157, 22.823], [9.85, 9.279, 14.276], [1.172, 6.198, 19.04], [1.218, 4.628, 22.634], [3.403, 6.704, 17.084], [6.51, 10.692, 20.897], [9.782, 7.128, 19.009], [1.233, 9.787, 20.499], [4.55, 9.838, 20.504], [2.966, 2.227, 24.641], [2.964, 4.668, 24.592], [1.953, 8.899, 18.552], [8.062, 4.548, 20.484], [9.96, 2.228, 24.641], [2.966, 7.478, 24.641], [7.877, 8.164, 19.536], [9.826, 0.551, 16.665], [6.468, 6.97, 18.778], [8.151, 7.341, 14.589], [6.464, 9.918, 24.589], [8.215, 1.91, 22.815], [4.714, 7.156, 22.822], [2.889, 0.586, 20.978], [9.962, 0.792, 23.114], [4.684, 4.615, 20.565], [6.463, 7.475, 24.64], [9.964, 7.478, 24.64], [4.72, 9.881, 22.629], [4.712, 4.629, 22.632], [2.964, 0.792, 23.114], [10.022, 0.47, 21.096], [8.215, 5.719, 18.802], [1.213, 1.904, 22.83], [3.03, 7.278, 19.116], [4.716, 8.626, 24.213], [8.403, 0.419, 18.845], [2.965, 9.919, 24.582], [8.214, 3.376, 24.21], [9.795, 2.046, 18.215], [6.222, 3.389, 20.351], [8.214, 4.634, 22.628], [6.469, 2.225, 24.638], [8.214, 8.626, 24.215], [9.963, 4.669, 24.585], [6.467, 0.789, 23.113], [3.024, 5.969, 20.882], [8.228, 4.537, 15.374], [2.043, 3.06, 15.998], [8.442, 9.85, 20.504], [7.753, 2.626, 17.18], [1.214, 3.378, 24.218], [6.524, 10.493, 15.091], [2.965, 6.04, 23.118], [9.959, 9.919, 24.586], [8.646, 2.896, 19.654], [3.072, 3.479, 20.508], [4.964, 8.192, 19.373], [0.723, 3.18, 19.319], [6.439, 5.914, 20.927], [0.185, 3.544, 16.775], [9.824, 7.037, 13.171], [2.104, 1.228, 16.714], [2.712, 1.843, 18.994], [10.185, 8.476, 20.423], [6.666, 7.582, 16.933], [9.992, 8.303, 17.427], [5.854, 4.512, 16.452], [6.593, 1.694, 18.968], [4.094, 4.975, 17.06], [8.274, 9.254, 15.924], [3.122, 4.686, 15.498], [9.976, 4.273, 15.298], [2.895, 8.571, 20.78], [2.36, 6.776, 15.014], [6.384, 6.374, 15.086], [1.172, 0.446, 13.425]]}, "notes_on_the_results": {"known_limit": "Where our DFT code holds a lanthanide's 4f shell in the core, it uses pslibrary's PAW files with an added f projector. That projector was set by agreement with VASP, so a repeat in VASP isn't wholly independent. "}, "run_times": ["melt and quench of 2 cells with the learned potential PET-MAD, 64 runs (164 atoms): 2,030 to 4,439 s each on 4 vCPUs (AMD EPYC, Intel Xeon).", "r²SCAN relaxation in our DFT code, 128 runs (164 atoms): 111 to 1,265 s each on 16 vCPUs (AMD EPYC, Intel Xeon).", "HSE06 single point in our DFT code, 4 runs (164 atoms): 467 to 897 s each on 16 vCPUs (AMD EPYC, Intel Xeon)."]}